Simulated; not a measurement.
{"formula": "YHfRu2", "space_group": "P4/mmm", "property": "relaxed structure and formation energy", "method": {"name": "r²SCAN", "program": "dft", "known_error": "On alloys and other crystals with few anions or none in our tests, it missed measured formation enthalpies by 0.05 eV per atom and volumes by 1.5% on average. Its competing phases and elements may have used any of our builds. Put on one zero, their energies agreed within 0.13 meV per atom in nine of ten, but about one magnetic run in fifty ended in another state."}, "notes": ["A learned potential took the relaxation's first steps, and DFT finished it. No distortion of lower symmetry was looked for, except any that an order of spins or orbitals brings, so the crystal may be unstable against one.", "The values with spin–orbit coupling rest on a further run, with no atom moved. All the others leave it out.", "The hull is built from a list of measured and predicted phases of these elements, in the same method. Most of those were relaxed by a learned potential and then loosely by DFT, which in a few left the potential's cell as it was.", "In our tests the cohesive energies of 22 transition metals missed by 0.4 eV per atom on average, and a compound carries its elements' errors in proportion.", "The states at the Fermi level are averaged over about 0.1 eV.", "The formation energy is relative to hcp Y (ferromagnetic in r²SCAN, unlike the real metal; the moments lower that metal by about 40 meV per Y atom), hcp Hf and hcp Ru."], "caution": "Some of these results are doubtful; see the notes after them.", "values": {"formation_energy_eV_per_atom": -0.598, "energy_above_hull_meV_per_atom": 6, "cohesive_energy_eV_per_atom": 6.37, "band_gap_eV": 0.0, "states_at_fermi_level_per_eV_per_atom": 0.38, "unenhanced_sommerfeld_coefficient_mJ_per_K2_per_mol_of_atoms": 0.9, "density_g_per_cm3": 10.76, "volume_Å3_per_atom": 18.11, "magnetic_order": "none", "formation_energy_with_spin_orbit_eV_per_atom": -0.601, "band_gap_with_spin_orbit_eV": 0.0, "states_at_fermi_level_with_spin_orbit_per_eV_per_atom": 0.39, "dimensions_of_bonding": 3, "is_polar": false, "nearest_neighbours_Å": {"Hf–Ru": 2.79, "Y–Ru": 2.95}, "neighbours": {"Y": "8 Ru at 2.95 Å, 4 Y at 3.29 Å and 2 Hf at 3.35 Å", "Hf": "8 Ru at 2.79 Å, 4 Hf at 3.29 Å and 2 Y at 3.35 Å", "Ru": "4 Hf at 2.79 Å, 4 Y at 2.95 Å and 5 Ru (1 at 3.07 and 4 at 3.29 Å)"}, "lowest_mixture_of_other_formulas": [{"formula": "YHf2Ru3", "space_group": "P4/mmm", "share_of_atoms": 0.75, "formation_energy_eV_per_atom": -0.698, "structure_is_from": "Alexandria"}, {"formula": "Y3Ru2", "space_group": "I4/mmm", "share_of_atoms": 0.156, "formation_energy_eV_per_atom": -0.331, "structure_is_by_analogy": true}, {"formula": "YRu2", "space_group": "P6_3/mmc", "share_of_atoms": 0.094, "formation_energy_eV_per_atom": -0.314, "structure_is_from": "the Materials Project"}], "energy_above_that_mixture_meV_per_atom": 6}, "structure": {"cell": {"a": 3.288, "c": 6.701}, "sites": [["Y", "1a", 0, 0, 0], ["Hf", "1b", 0, 0, 0.5], ["Ru", "2h", 0.5, 0.5, 0.2706]], "relaxed_in": "r²SCAN", "before_relaxation": {"source": "a calculated one from the Alexandria database", "space_group": "P4/mmm", "cell": {"a": 3.303, "c": 6.734}, "sites": [["Y", "1a", 0, 0, 0], ["Hf", "1b", 0, 0, 0.5], ["Ru", "2h", 0.5, 0.5, 0.2712]]}}, "notes_on_the_results": {"notes": ["Learned potentials relaxed some other structures of this formula and put them higher, and DFT didn't calculate them, so one may still be lower. The nearest is in space group Fm-3m, and is estimated to lie about 50 meV per atom higher.", "The relaxed crystal is itself among the listed phases, one from Alexandria.", "No lower state came from starting with parallel spins."]}, "run_times": {"relaxation_and_ground_state": ["The learned potential PET-MAD, first guess at the structure, which DFT may not use (4 atoms): 11 s on 4 vCPUs (AMD EPYC).", "r²SCAN single point, 4 runs (4 atoms): from 6 s (432 k-points, light settings) to 8 s (432 k-points, spin-polarised, light settings) on 4 vCPUs (AMD EPYC), summing to 30 s.", "r²SCAN relaxation (4 atoms, 512 k-points, 6 steps): 14 s on 4 vCPUs (AMD EPYC).", "r²SCAN relaxation (4 atoms, 2,744 k-points, 4 steps): 10 s on 16 vCPUs (AMD EPYC).", "r²SCAN single point with band energies (4 atoms, 576 k-points, bands at 269 k-points): 13 s on 4 vCPUs (AMD EPYC).", "r²SCAN single point with density of states (4 atoms, 2,000 k-points): 15 s on 4 vCPUs (AMD EPYC).", "r²SCAN+SOC single point with density of states (4 atoms, 2,000 k-points): 14 s on 16 vCPUs (AMD EPYC).", "Together these used 12 vCPU-minutes."]}}